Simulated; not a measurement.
{"formula": "Mn2AgAl3", "space_group": "P4/mmm", "property": "magnetic ground state among collinear orders", "method": {"name": "r²SCAN", "program": "dft", "known_error": "On metals of V to Ni other than oxides and halides in our tests, it told rightly whether a magnet has a net moment or is an antiferromagnet in 82 of 96, made strong magnets' net moments 14% too large on average, and gave moments to 13 of 22 that have no magnetic order. Its competing phases and elements may have used any of our builds. Put on one zero, their energies agreed within 0.13 meV per atom in nine of ten, but about one magnetic run in fifty ended in another state."}, "notes": ["The moments are spins alone, and a site's is that within a sphere whose radius is about 0.4 of its atom's shortest bond.", "A label such as Al2 counts that element's sites, in the structure's order.", "Plain r²SCAN's moments in the antiferromagnetic metals that we tested were about right where the measured ones are large, but 1 to 2 μB too high where those are about 2 μB or less. Plain r²SCAN also gives moments, small or large, to many metals that have no magnetic order.", "r²SCAN's large moments on Mn made several metals' volumes over 5% too large in our tests."], "caution": "Some of these results are doubtful; see the notes after them.", "values": {"magnetic_order": "antiferromagnetic", "kind_of_order_is_decided_in_this_method": true, "net_moment_μB_per_formula_unit": 0.0, "site_moments_μB": {"Mn": [3.11, -3.11], "Al2": [0.08, -0.08]}, "list_of_orders": [{"order": "the ground state's order (spins opposed in none of the Mn–Mn pairs at 2.76 Å, all at 3.58 Å and all at 7.70 Å)", "energy_meV_per_magnetic_atom": -34}, {"order": "spins opposed in none of the Mn–Mn pairs at 2.76 Å, all at 3.58 Å and none at 7.70 Å", "energy_meV_per_magnetic_atom": -16.8}, {"order": "parallel spins", "energy_meV_per_magnetic_atom": 0}, {"order": "spins opposed in none of the Mn–Mn pairs at 2.76 Å, none at 3.58 Å and all at 7.70 Å", "energy_meV_per_magnetic_atom": 1.6}, {"order": "spins opposed in all of the Mn–Mn pairs at 2.76 Å, none at 3.58 Å and all at 7.70 Å", "energy_meV_per_magnetic_atom": 84}]}, "structure": {"cell": {"a": 2.812, "c": 11.074}, "sites": [["Mn", "2g", 0, 0, 0.3406], ["Ag", "1a", 0, 0, 0], ["Al", "1d", 0.5, 0.5, 0.5], ["Al", "2h", 0.5, 0.5, 0.1847]], "relaxed_in": "r²SCAN", "starting_structure": "a calculated one from the Alexandria database"}, "ground_state": {"method": "r²SCAN", "program": "dft", "energy_above_hull_meV_per_atom": 19}, "notes_on_the_results": {"notes": ["By their coarse meshes of k-points, the list's energies can be several meV off.", "Spins are parallel out to 2.81 Å, and opposed in all of the Mn–Mn pairs at 3.53 Å and in none at 3.98 Å. The spins form alternating (001) layers, 3.5 to 7.5 Å apart.", "This is the lowest state found from 14 collinear starts. The list's distances and energies, per Mn, are from rougher runs with fewer k-points, on the structure relaxed from parallel spins. With the two compared states relaxed and with the full k-points, this state lies 45 meV per Mn below parallel spins. The list leaves out further states, from +54 up."]}}